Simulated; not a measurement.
{"formula": "InSe", "space_group": "C2/m", "property": "large polarons", "method": {"name": "r²SCAN+rVV10, by Fröhlich's model and Feynman's solution of it, from the band masses, the Born charges and the vibrations at Γ, with the response to a field in r²SCAN", "program": "dft", "known_error": "In our tests on six simple semiconductors and halides, the electrons' coupling lay within 20% of the value that follows from measurements in five (listed by Devreese, arXiv:cond-mat/0004497) and was half of it in CuCl (whose measured phonon we took from memory), and holes, edges of d or f bands and compounds of Pb, Bi or Po weren't tested."}, "notes": ["Spin–orbit coupling is left out. Where the edge is made of the p, d or f levels of In or Se, it can change a mass severalfold, and the other values change with the mass.", "Masses are in electron masses, at the polar phonons' energy from each band edge, and α is the Fröhlich coupling. The model leaves out short-range forces, which can trap a carrier whatever its α.", "Here k is in the reciprocal vectors of the cell that is given.", "The remaining notes are on the crystal's structure and ground state.", "The gap in r²SCAN+rVV10 is typically 20 to 30% too narrow, by our tests."], "caution": "Some of these results are doubtful; see the notes after them.", "values": {"electron_frohlich_coupling": 0.489, "electron_polaron_binding_meV": 12, "electron_polaron_mass_m_e": 0.27, "hole_frohlich_coupling": 0.538, "hole_polaron_binding_meV": 13, "hole_polaron_mass_m_e": 0.34, "mean_longitudinal_polar_phonon_meV": 24}, "structure": {"cell": {"a": 11.752, "b": 4.106, "c": 4.711, "beta": 110.35}, "sites": [["In", "4i", 0.1131, 0, 0.4644], ["Se", "4i", 0.3424, 0, 0.8506]], "relaxed_in": "r²SCAN+rVV10", "starting_structure": "a calculated one from the Materials Project"}, "ground_state": {"method": "r²SCAN+rVV10", "program": "dft", "energy_above_hull_meV_per_atom": 14, "magnetic_order": "none"}, "notes_on_the_results": {"notes": ["ε∞ is 9.92 and ε₀ is 16.0, and 1/ε∞ − 1/ε₀, as a mean over directions, is 0.0382. The longitudinal polar modes that screen most lie at about 24 meV.", "Electrons, at a point near k = (0.79, 0, −0.04): the conductivity mass is 0.25, and α uses ⟨√m⟩² = 0.28. Summed over the polar modes, α is 0.49, and with a mean phonon of 24 meV the length √(ħ/2mω) is 23.6 Å. The polaron is bound by 11.9 meV, and its mass is 0.27. With the band's anisotropy, the coupling is taken to add to the polaron's mass as α = 0.56 would in a round band. By direction and band, the masses run from about 0.13 to 0.60 or more, so one mass stands for them only roughly. Another valley, 0.06 eV further from the gap, is left out.", "Holes, at a point near k = (0.56, 0, −0.33): the conductivity mass is 0.30, and α uses ⟨√m⟩² = 0.35. Summed over the polar modes, α is 0.54, and with a mean phonon of 24 meV the length √(ħ/2mω) is 21.2 Å. The polaron is bound by 13.0 meV, and its mass is 0.34. With the band's anisotropy, the coupling is taken to add to the polaron's mass as α = 0.64 would in a round band. By direction and band, the masses run from about 0.16 to 1.1 or more, so one mass stands for them only roughly.", "With so narrow a calculated gap, ε∞ and a light band's mass can be far off, and the polarons' values with them.", "The remaining notes are on the crystal's structure and ground state.", "The crystal lies 14 meV per atom above another structure of this formula, one from the Materials Project in space group R3m."]}, "run_times": {"this_property": ["r²SCAN+rVV10 finite-difference Γ-point phonons with their ground state (4 atoms, 147 k-points): 1.7 min on 16 vCPUs (AMD EPYC).", "r²SCAN DFPT permittivity and Born charges with their ground state (4 atoms, 147 k-points, 1,440-point k-mesh for the field's response in a reduced basis): 4.8 min on 16 vCPUs (AMD EPYC).", "r²SCAN+rVV10 single point with band energies, 7 runs (4 atoms, 100 k-points): from 4 s (bands at 1 k-point) to 7 s (bands at 197 k-points) on 4 vCPUs (AMD EPYC), summing to 34 s.", "Together these used 1.8 vCPU-hours."]}}